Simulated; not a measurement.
{"formula": "Mg8AuZn2", "space_group": "C2/m", "property": "electric field gradients and quadrupole couplings", "method": {"name": "r²SCAN", "program": "dft", "known_error": "These runs use's own PAW data, which differ from the ground state's."}, "notes": ["The gradients are for atoms at rest. Vzz is the tensor's principal value of largest size. A coupling is the size of eQVzz/h, for the isotope's tabulated quadrupole moment Q (Stone, IAEA, INDC(NDS)-0833, 2021). A site's number counts its element's sites in the structure's order.", "Spin–orbit coupling is left out, which can move the gradients at and beside Au. In our tests it moved some heavy elements' by next to nothing, and Bi's in Bi₂Se₃ by over half."], "caution": "Some of these results are doubtful; see the notes after them.", "structure": {"cell": {"a": 15.45, "b": 4.598, "c": 6.654, "beta": 113.22}, "sites": [["Mg", "4i", 0.1029, 0, 0.4422], ["Mg", "4i", 0.166, 0, 0.9334], ["Mg", "4i", 0.3123, 0, 0.7352], ["Mg", "4i", 0.4784, 0, 0.2252], ["Au", "2a", 0, 0, 0], ["Zn", "4i", 0.319, 0, 0.325]], "relaxed_in": "r²SCAN", "starting_structure": "a calculated one from the Alexandria database"}, "values": {"sites": {"Mg1": {"Vzz_1e21_V_per_m2": 2.11, "asymmetry": 0.36, "isotope": "25Mg", "quadrupole_coupling_size_MHz": 10.1, "highest_NQR_line_MHz": 2.97}, "Mg2": {"Vzz_1e21_V_per_m2": -0.41, "asymmetry": 0.62, "isotope": "25Mg", "quadrupole_coupling_size_MHz": 1.98, "highest_NQR_line_MHz": 0.558}, "Mg3": {"Vzz_1e21_V_per_m2": -0.75, "asymmetry": 0.45, "isotope": "25Mg", "quadrupole_coupling_size_MHz": 3.6, "highest_NQR_line_MHz": 1.04}, "Mg4": {"Vzz_1e21_V_per_m2": 0.88, "asymmetry": 0.63, "isotope": "25Mg", "quadrupole_coupling_size_MHz": 4.22, "highest_NQR_line_MHz": 1.19}, "Au": {"Vzz_1e21_V_per_m2": -8.06, "asymmetry": 0.63, "Vzz_axis": "at 37° to its shortest bond (to Mg)", "isotope": "197Au", "quadrupole_coupling_size_MHz": 107, "highest_NQR_line_MHz": 56.7}, "Zn": {"Vzz_1e21_V_per_m2": 1.73, "asymmetry": 0.79, "isotope": "67Zn", "quadrupole_coupling_size_MHz": 5.1, "highest_NQR_line_MHz": 1.4}}}, "ground_state": {"method": "r²SCAN", "program": "dft", "energy_above_hull_meV_per_atom": 38, "magnetic_order": "none"}, "notes_on_the_results": {"notes": ["At Au, a coarser mesh of k-points changes the gradient by 12%.", "By Löwdin's projections in the DFT code, Au's d orbitals hold 9.83 electrons, and dxy + dx²−y² − (dxz + dyz)/2 − dz² is +0.01, with z along the axis of Vzz. These counts move charge from anions to cations, so they compare only between sites with like neighbours, and to about 0.03 electron. A positive imbalance makes Vzz more positive, but uneven p orbitals, which aren't counted, often outweigh it.", "The gradient at Au is less sure than the known error says. Those of linear gold(I) were 11 to 38% too small, and those of square-planar gold(III) up to 1.9 mm/s off, most of all where the measured one is near zero.", "At Mg1, Mg2, Mg3, Mg4 and Zn, a coarser mesh of k-points may change the gradient by up to a quarter, or by 0.04 × 10²¹ V/m² where it is small."]}, "run_times": {"this_property": ["r²SCAN single point with electric field gradients (11 atoms, 960 k-points): 3.9 min on 4 vCPUs (Intel Xeon).", "r²SCAN single point with electric field gradients on a coarser k-mesh as a check (11 atoms, 432 k-points): 42 s on 4 vCPUs (Intel Xeon).", "r²SCAN single point (11 atoms, 432 k-points): 14 s on 16 vCPUs (AMD EPYC).", "Together these used 22 vCPU-minutes."]}}